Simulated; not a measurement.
{"formula": "Ba4Se3", "space_group": "R-3m", "property": "relaxed structure and formation energy", "method": {"name": "r²SCAN+rVV10", "program": "dft", "known_error": "On layered crystals in our tests, it missed measured formation enthalpies by 0.08 eV per atom and volumes by 1.9% on average. Its competing phases and elements may have used any of our builds. Put on one zero, their energies agreed within 0.13 meV per atom in nine of ten, but about one magnetic run in fifty ended in another state."}, "notes": ["A learned potential took the relaxation's first steps, and DFT finished it. No distortion of lower symmetry was looked for, except any that an order of spins or orbitals brings, so the crystal may be unstable against one.", "The states at the Fermi level are averaged over about 0.1 eV.", "A label such as Ba1 counts that element's sites, in the structure's order.", "The formation energy is relative to bcc Ba and trigonal Se."], "values": {"formation_energy_eV_per_atom": -2.015, "cohesive_energy_eV_per_atom": 4.45, "band_gap_eV": 0.0, "states_at_fermi_level_per_eV_per_atom": 0.26, "unenhanced_sommerfeld_coefficient_mJ_per_K2_per_mol_of_atoms": 0.62, "density_g_per_cm3": 4.52, "volume_Å3_per_atom": 41.24, "magnetic_order": "antiferromagnetic", "kind_of_order_is_decided_in_this_method": false, "net_moment_μB_per_formula_unit": 0.0, "dimensions_of_bonding": 2, "is_polar": false, "nearest_neighbours_Å": {"Ba–Se": 3.26}, "neighbours": {"Ba1": "3 Se at 3.26 Å [BaSe₃, with angles of 91°]", "Ba2": "6 Se (3 at 3.28 and 3 at 3.32 Å) [BaSe₆ octahedron]", "Se1": "6 Ba at 3.28 Å", "Se2": "6 Ba (3 at 3.26 and 3 at 3.32 Å)"}, "energy_above_hull_meV_per_atom": null}, "structure": {"cell": {"a": 4.649, "c": 46.265}, "sites": [["Ba", "6c", 0, 0, 0.1231], ["Ba", "6c", 0, 0, 0.3742], ["Se", "3a", 0, 0, 0], ["Se", "6c", 0, 0, 0.2501]], "relaxed_in": "r²SCAN+rVV10", "before_relaxation": {"source": "a calculated one from the Alexandria database", "space_group": "R-3m", "cell": {"a": 4.704, "c": 46.506}, "sites": [["Ba", "6c", 0, 0, 0.1231], ["Ba", "6c", 0, 0, 0.3741], ["Se", "3a", 0, 0, 0], ["Se", "6c", 0, 0, 0.2495]]}}, "notes_on_the_results": {"notes": ["The energy above the hull has no value, since the competing phases weren't searched for spins that no one atom holds, which could lower them too. Nor were the elements, so the formation energy may be too low. The crystal's state without spin lies at least 45 meV per atom above the hull, by our list of measured and predicted phases in the same method, and perhaps much more.", "Through its 3 Se, Ba1 shares edges with 3 Ba, and corners with 9 Ba (Ba–Se–Ba 91 to 178°). Through its 6 Se, Ba2 shares edges with 12 Ba, and corners with 6 Ba (Ba–Se–Ba 178 to 180°).", "The strongest bonds, judged by their lengths, form layers, and the shortest contact between those is Ba–Ba at 4.84 Å.", "The magnetic order is undecided, since the lowest states are too close to rank with confidence. The spin density's absolute value adds up to 0.67 μB per formula unit, and the moments within atomic spheres, without their signs, to 0.03. Before it's relaxed, this state lies 6.8 meV per atom below the one without spin. Another pattern of the spins is too close in energy to rank, so the pattern is in doubt, and with it the bands near the Fermi level. DFT often gives a metal weak moments that the real one lacks, so this one's may not be real.", "The lowest ferrimagnetic state lies 0.3 meV per atom above this one, with the full k-points and before either is relaxed.", "It has no gap, as the valence and conduction bands overlap, by at least 0.54 eV."]}, "run_times": {"relaxation_and_ground_state": ["The learned potential PET-MAD, first guess at the structure, which DFT may not use (7 atoms): 15 s on 4 vCPUs (AMD EPYC).", "r²SCAN+rVV10 single point, 3 runs (7 atoms): from 9 s (128 k-points, light settings) to 15 s (128 k-points, spin-polarised, light settings) on 4 vCPUs (AMD EPYC), summing to 38 s.", "r²SCAN+rVV10 relaxation, 2 runs (7 atoms, 5 steps): 11 s (128 k-points, spin-polarised) and 13 s (392 k-points) on 16 vCPUs (AMD EPYC).", "r²SCAN+rVV10 single point, 20 runs: from 8 s (7 atoms, 128 k-points, light settings) to 3.3 min (14 atoms, 196 k-points, spin-polarised) on 4 vCPUs (Intel Xeon), summing to 21 min.", "r²SCAN+rVV10 relaxation (14 atoms, 196 k-points, spin-polarised, 4 steps): 79 s on 16 vCPUs (Intel Xeon).", "r²SCAN+rVV10 single point with band energies, 3 runs (14 atoms, 196 k-points, spin-polarised): from 1.7 min (bands at 48 k-points) to 3.8 min (bands at 15 k-points) on 4 vCPUs (Intel Xeon), summing to 7.3 min.", "Together these used 2.4 vCPU-hours."]}}